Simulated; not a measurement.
{"formula": "MnNi3Ga2", "space_group": "P4/mmm", "property": "electric field gradients and quadrupole couplings", "method": {"name": "r²SCAN", "program": "our DFT code", "known_error": "In our tests on 74 crystals, none a known magnet or with a U, 83 quadrupole couplings lay typically 10% from the measured ones, but small ones can be far off, and in four salts with nearly degenerate d orbitals Fe's Mössbauer splittings were mostly 1.6 to 3 times too large."}, "notes": ["The gradients are for atoms at rest. Vzz is the tensor's principal value of largest size. A coupling is the size of eQVzz/h, for the isotope's tabulated quadrupole moment Q (Stone, IAEA, INDC(NDS)-0833, 2021). A site's number counts its element's sites in the structure's order.", "The gradients are those of the magnetic state, whose order, uneven filling of the orbitals or slight distortion can give a site a gradient or an asymmetry that the structure's symmetry forbids. Where it makes a site's atoms differ, the largest is given. An NQR line leaves out the hyperfine field of that order, which would split it.", "The remaining notes are on the crystal's structure and ground state.", "r²SCAN can give a metal moments that are too large, or that the real one lacks, and can choose the wrong order."], "caution": "Some of these results are doubtful; see the notes after them.", "structure": {"cell": {"a": 2.935, "c": 8.4}, "sites": [["Mn", "1a", 0, 0, 0], ["Ni", "1d", 0.5, 0.5, 0.5], ["Ni", "2h", 0.5, 0.5, 0.1718], ["Ga", "2g", 0, 0, 0.3321]], "relaxed_in": "r²SCAN", "starting_structure": "a calculated one from the Alexandria database"}, "values": {"sites": {"Mn": {"Vzz_1e21_V_per_m2": 1.57, "asymmetry": 0.0, "isotope": "55Mn", "quadrupole_coupling_size_MHz": 12.5, "highest_NQR_line_MHz": 3.75}, "Ni1": {"Vzz_1e21_V_per_m2": -1.61, "asymmetry": 0.0, "isotope": "61Ni", "quadrupole_coupling_size_MHz": 6.31, "highest_NQR_line_MHz": 3.15}, "Ni2": {"Vzz_1e21_V_per_m2": -0.93, "asymmetry": 0.0, "isotope": "61Ni", "quadrupole_coupling_size_MHz": 3.65, "highest_NQR_line_MHz": 1.83}, "Ga": {"Vzz_1e21_V_per_m2": -1.29, "asymmetry": 0.0, "Vzz_axis": "along c", "isotope": "69Ga", "quadrupole_coupling_size_MHz": 5.33, "highest_NQR_line_MHz": 2.66}}}, "ground_state": {"method": "r²SCAN", "program": "our DFT code", "energy_above_hull_meV_per_atom": 56, "magnetic_order": "antiferromagnetic", "kind_of_order_is_decided_in_this_method": false}, "notes_on_the_results": {"notes": ["By Löwdin's projections, Ga's p orbital along the axis of Vzz holds 0.92 electrons, and the two across it 0.83 each on average. These counts move charge from anions to cations, so they compare only between sites with like neighbours, and to about 0.03 electron. In our tests an imbalance of under 0.2 electron followed the gradient poorly.", "The gradient at Ni1 and Ni2 is less sure than the known error says. In our repeats of gradients over 0.3 × 10²¹ V/m² that passed our other checks, our DFT code's and VASP's sizes differed by over a quarter at 17 of 48 sites of Ni and 12 of 44 of Ir, against 4% of all others.", "At Mn, Ni1 and Ni2, a coarser mesh of k-points may change the gradient by up to a quarter, or by 0.04 × 10²¹ V/m² where it is small.", "The remaining notes are on the crystal's structure and ground state.", "Another structure of this formula, one from Alexandria in space group P-3m1, lies 33 meV per atom below the crystal.", "The magnetic order is undecided, since the lowest states are too close to rank with confidence."]}, "run_times": {"this_property": ["Our DFT code, r²SCAN single point with electric field gradients, 2 runs (12 atoms, spin-polarised): 18 s (576 k-points) and 73 s (1,350 k-points) on 16 vCPUs.", "Our DFT code, r²SCAN single point (12 atoms, 576 k-points, spin-polarised): 58 s on 16 vCPUs (Intel Xeon).", "Together these used 40 vCPU-minutes."]}}